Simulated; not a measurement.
{"formula": "MgHgCd2Se4", "space_group": "I-42m", "property": "point defect", "of": {"defect": "Se vacancy"}, "method": {"name": "r²SCAN+rVV10 supercell at one k-point, searched from several starting structures in PBEsol, corrected for its size, and set against HSE06's band edges", "program": "VASP 6.6.1, with our DFT code for the band edges and the permittivity, and pydefect 0.10.1 for the correction", "known_error": "Seven anion vacancies' levels were 0.6 eV from measured ones on average; formation energies were 0.5 eV off for Schottky and Frenkel pairs, nearly all in halides, and a like calculation of neutral oxygen vacancies was 0.8 eV off."}, "notes": ["Charges from +2 to 0 were calculated, in a supercell of 48 atoms whose images lie 11.3 Å apart. There, at one k-point, VASP relaxed eight defect structures with PBEsol, and then, with r²SCAN+rVV10, the best at each charge that the defect held. A relaxation stops, often at its first step in the second functional, once it is predicted to gain under 4 meV more in the first or 8 meV in the second, and that gain is counted. One that runs out of steps may have up to 50 meV left. The size correction (after Kumagai and Oba) uses a static permittivity of 10.7 to 11.7 by axis.", "Only the nearest neighbours are listed, so longer bonds may be left out.", "The remaining notes are on the crystal's structure and ground state.", "Without spin–orbit coupling, a narrow gap in r²SCAN+rVV10 of a compound of Sb, Te, Hg or Tl can be too wide as well as too narrow.", "With spin–orbit coupling a gap in r²SCAN+rVV10 is usually too narrow, so it needn't be nearer the real one than the gap without."], "caution": "Some of these results are doubtful; see the notes after them.", "values": {"host_band_gap_eV": 1.61, "stable_charges": [2, 0], "further_charges_may_be_stable": true, "transition_levels": [{"charges": "+2/0", "above_valence_band_eV": 0.82, "below_conduction_band_eV": 0.78}], "formation_energy_with_fermi_level_at_valence_band_top_eV": {"+2": 0.28, "0": 1.92}, "formation_energy_with_fermi_level_in_mid_gap_eV": 1.88, "growth_for_these_energies": {"favours_the_defect": "most", "chemical_potentials_from_elements_at_0_K_eV": {"Se": -0.51}, "in_equilibrium_with": ["the phases into which the crystal would decompose, in its place", "elemental Hg", "solid CdSe from the Materials Project", "solid MgSe from the Materials Project"]}, "opposite_growth": {"chemical_potentials_from_elements_at_0_K_eV": {"Se": -0.07}, "in_equilibrium_with": ["the phases into which the crystal would decompose, in its place", "solid CdSe from the Materials Project", "solid HgSe from the Materials Project", "solid MgSe₂ from the Materials Project"], "adds_to_formation_energy_eV": 0.44}}, "structure": {"cell": {"a": 6.058, "c": 12.169}, "sites": [["Mg", "2a", 0, 0, 0], ["Hg", "2b", 0, 0, 0.5], ["Cd", "4d", 0, 0.5, 0.25], ["Se", "8i", 0.2423, 0.2423, 0.1232]], "relaxed_in": "r²SCAN+rVV10", "starting_structure": "a calculated one from the Alexandria database"}, "ground_state": {"method": "r²SCAN+rVV10", "program": "our DFT code", "energy_above_hull_meV_per_atom": 18, "magnetic_order": "none"}, "notes_on_the_results": {"notes": ["Aligned by the mean electrostatic potential, HSE06's valence-band top lies 0.28 eV below r²SCAN+rVV10's, and its conduction-band bottom 0.22 eV above r²SCAN+rVV10's, whose gap is 1.10 eV with the supercell's settings. These values leave out spin–orbit coupling, which narrows the ground state's gap by 0.10 eV. Unless it is said below, a deep level stays put while those edges move, so its depth changes by that edge's shift.", "The level (+2/0) takes more than one electron at once (negative U), and there the charge +1 lies 0.73 eV higher by a hydrogen-like estimate.", "At a charge of +2, its nearest Mg (at first 2.56 Å away) moves about 0.65 Å outwards, its 2 nearest Cd (at first 2.64 Å away) move about 0.6 Å outwards, and its nearest Hg (at first 2.67 Å away) moves about 0.65 Å outwards. At a charge of 0, one Hg atom nearby moves 1.4 Å towards the site, and then has 2 Cd at 2.98 to 3.18 Å and 3 Se at 3.07 to 3.16 Å.", "These energies put the crystal 18 meV per atom above its competing phases, which is within the functional's error, so the chemical potentials are those at which those phases coexist.", "No run was made at a negative charge, since the search stops where PBEsol shows no level of the defect's own for more electrons, so such a state isn't ruled out."]}, "run_times": {"this_property": ["Our DFT code, r²SCAN single point, 2 runs (8 atoms): 10 s (75 k-points) and 16 s (200 k-points) on 4 vCPUs (Intel Xeon).", "Our DFT code, r²SCAN single point with band energies, 3 runs (8 atoms, 75 k-points): from 11 s (bands at 3 k-points) to 28 s (bands at 49 k-points) on 4 vCPUs (Intel Xeon), summing to 54 s.", "Our DFT code, HSE06 single point (8 atoms, 75 k-points): 32 s on 16 vCPUs (Intel Xeon).", "Our DFT code, r²SCAN DFPT Γ-point phonons, permittivity and Born charges with their ground state (8 atoms, 5×5×5 k-mesh, 10×10×10 k-mesh for the field's response in a reduced basis): 21 min on 16 vCPUs (Intel Xeon).", "pydefect, finite-size charge corrections, 9 runs: 2 to 5 s each on 4 vCPUs (AMD EPYC), summing to 24 s.", "Its runs, timed or not, include those on the perfect crystal, and any on an element, but not those behind its hull of competing phases."]}}